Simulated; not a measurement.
{"defect": "interstitial O", "place": "5.0 Å into the 4H-SiC from interface 2, the C face, (000-1), of 4H-SiC under nitrided SiO₂", "stack": "nitrided SiO₂ on the polar faces of 4H-SiC", "series": ["interstitial O in a stack of nitrided SiO₂ on the polar faces of 4H-SiC, by its depth at interface 2, the C face, (000-1), of 4H-SiC under nitrided SiO₂"], "model": "The clean cell has 283 atoms and is 11.1 × 11.1 Å in the plane. It repeats 15 Å of 4H-SiC and 12 Å of amorphous SiO₂, with no vacuum. In the plane the 4H-SiC has r²SCAN's lattice constant (a = 3.078 Å). The film is one small, fully bonded network of about 2.3 g/cm³, which stands in for the glass. It has five N atoms near interface 1, but its band edges and permittivity are taken as the pure oxide's. Interface 1 has six Si–O and five Si–N bonds to the film, with one C adatom on three Si. Interface 2 has three C–Si and three C–O bonds to the film, with eight threefold N atoms in place of C. The cell is one of 48 networks that were annealed by switching bonds under a model of springs, with three H atoms on chosen sorts of site. The learned potential PET-MAD relaxed the lowest, and r²SCAN chose among eight for a low energy, a clean gap, a small field in the channel and a usual density. The cell was aged until 47 anneals and pushes with PET-MAD proposed nothing that r²SCAN put 0.01 eV lower. r²SCAN then relaxed its atoms and its period. A real interface has many local structures, and this is only one.", "method": "Plane-wave PAW DFT in our DFT code, with waves that fade out about a cutoff of 510 eV and end at 561, the one k-point (¼, ¼, ¼) and 0.01 eV of Gaussian smearing. The meta-GGA r²SCAN and the screened hybrid HSE06 each relaxed all the atoms, at a fixed lattice. The learned potential PET-MAD, which knows no charge, relaxed 70 starts near this site and proposed 32 forms. Rough neutral single points, and then the relaxed states' orbitals, suggested which charges could be stable with the Fermi level between about -0.3 and 3.4 eV on HSE06's scale below. No charge past ±4 was tried, nor past ±2 in a cell that differs from the clean one only by an O atom or an added H. r²SCAN relaxed the likeliest forms, and some that were built by rule, with the charge +2, +1, 0, −1 or −2. In each charge that it held, it also relaxed any new form among the lowest two that another learned potential found from those forms and 32 or more distortions. That search had two rounds, whose starts and forms are counted together, repeats included. The second had more and other distortions, and handed up to twice as many forms to r²SCAN. HSE06 relaxed the lowest of them and further starts, with the charge +2, +1, 0, −1 or −2. Each charge's lowest state was then solved again, in every functional, with a free spin and a search for lower electronic states. A charge counts only if it stays at the defect. Its periodic images are removed by this study's own solution of Komsa and Pasquarello's model, with a Gaussian charge and a fitted dipole between layers of calculated permittivity, lined up at the far atoms. As a check, HSE06 relaxed each state again in a cell of twice the area, without that search. A layer's band edges are calculated apart, in the same functional on a k-mesh, and lined up by the potential at its inner atoms. They are the bulk material's, and lack a thin layer's confinement, though a monolayer's are those of the lone sheet. A crystal's have r²SCAN's shift from spin–orbit coupling, which nothing else has, and a glass's lie in the tails of its bands. No energy has vibrations or temperature.", "known_errors": "Against 10 measured levels of dangling bonds at Si and SiC under SiO₂, HSE06 was 0.58 eV off on average (28% of the gap). That failed our check, as it did no better between like cases than predicting no change. On Si its +1/0 levels were on average 0.31 eV too low (28%), and its 0/−1 levels 0.13 eV too high (12%). On SiC those of a C adatom over a second-layer C, which may not be the measured centre, were 2.01 eV too high (62%). On the hollow site, which was tried afterwards, its +1/0 level was 0.43 eV too low (13%), and its 0/−1 level 0.92 eV too high (28%). Against 46 measured levels of main-group defects in bulk crystals, placed in the middle of such stacks' channels, HSE06 gave a value for 43, and was 0.13 eV off on average (7% of the gap). That missed our marks, but beat predicting no change between like cases. Against 24 measured levels of transition metals placed likewise, HSE06 was 0.18 eV off on average (13% of the gap). That passed our check. Against 9 measured levels in insulators, which are less surely assigned, HSE06 gave a value for 7, and was 0.54 eV off on average (8% of the insulator's calculated gap), mostly too low. That missed our marks, but beat predicting no change between like cases. Against 36 measured valence offsets at insulators, HSE06 was 0.73 eV off on average (36% of their size), mostly too low. That missed our marks, but beat predicting no change between like cases. HSE06's isotropic hyperfine couplings were a median of 22% from 9 measured ones. That missed our marks, but beat predicting no change between like cases. A 4×4 k-mesh moved r²SCAN's formation energies of seven defects by up to 0.03 eV (about 1%) in a stack on Si that is 12 Å wide, and a Si vacancy's by 0.18 eV (about 5%) in one of 11 Å. The search for forms had one round unless the method says two, and it can miss a lower one, above all in a glass. After one round, a harder search put some charge over 0.1 eV lower in r²SCAN in 18 of 70 random defects, by 0.55 eV on average (19% of those formation energies) and up to 1.3. After two, a third round did so in 8 of 50 others, by 0.47 eV on average (23% of those formation energies) and up to 1.0. A state with fewer than two unpaired electrons had our DFT code's light search for lower electronic states, and its standard one lowered none of 180 such states. In 139 defects, VASP's r²SCAN levels on the same structures differed by 0.02 eV on average (0.8% of the first layer's HSE06 gap).", "notes": ["In charge −2 it lies 7.1 Å into the 4H-SiC from interface 2, the C face, (000-1), of 4H-SiC under nitrided SiO₂.", "At a level outside the gap of 4H-SiC, one of the two charges would in time give its carrier to those bands. It stays at the defect here, since this thin cell's gap is wider or its own atoms hold it."], "conventions": "Edges, levels and orbitals count from each functional's own valence edge of 4H-SiC, where that layer comes nearest to the defect. A formation energy has the Fermi level there, and exchanges atoms with O₂ molecules. Atoms keep their numbers in the clean stack. The near atoms' places count from the defect's centre, with z across the layers. Each is at its periodic image nearest that, so a bond may cross the cell's edge. An IAO charge is an atom's charge in our DFT code's intrinsic atomic orbitals. A distortion includes any shift of whole layers against each other, which so small a cell can exaggerate.", "band_edges_eV": {"HSE06": {"4H-SiC": {"valence": 0.0, "conduction": 3.13}, "amorphous SiO₂": {"valence": -2.33, "conduction": 5.14}}, "HISS": {"4H-SiC": {"valence": 0.0, "conduction": 3.67}, "amorphous SiO₂": {"valence": -2.67, "conduction": 5.87}}, "TASK": {"4H-SiC": {"valence": 0.0, "conduction": 2.96}, "amorphous SiO₂": {"valence": -2.16, "conduction": 6.34}}, "r²SCAN": {"4H-SiC": {"valence": 0.0, "conduction": 2.6}, "amorphous SiO₂": {"valence": -1.89, "conduction": 4.47}}, "G₀W₀ from HSE06, in the bulk crystal, on HSE06's scale, with no like correction to the defect's levels": {"known_error": "G₀W₀'s edges aren't shown to be better than the hybrids'. It has no vertex terms or vibrations, its gap of Si is 1.41 eV, or 26% over the 1.12 measured at room temperature, and a start from r²SCAN made seven crystals' gaps 6 to 15% narrower.", "4H-SiC": {"valence": -0.68, "conduction": 3.01}}}, "lowest held charges as the Fermi level rises through the gap of 4H-SiC": {"HSE06": ["+1", "0", "−2"], "HISS": ["+1", "0", "−2"], "TASK": ["+1", "0", "−2"], "r²SCAN": ["+1", "0", "−2"]}, "charge_transition_levels": [{"charges": "+2/+1", "eV": {"HSE06": -0.3, "HISS": -0.28, "TASK": -0.52, "r²SCAN": -0.51}, "against 4H-SiC": {"under the valence edge": ["HSE06", "HISS", "TASK", "r²SCAN"]}, "in_HSE06": {"both_charges_can_be_the_lowest": true, "mass_weighted_distortion_angstrom_root_u": 1.0, "from the edges of 4H-SiC, eV": {"over_valence": -0.3, "under_conduction": 3.44}, "from the edges of amorphous SiO₂, eV": {"over_valence": 2.02, "under_conduction": 5.45}, "at the fixed atoms of charge +2": {"vertical_level_eV": 0.16, "relaxation_energy_eV": 0.46}, "eV in a cell of twice the area": -0.32}}, {"charges": "+1/0", "eV": {"HSE06": 0.49, "HISS": 0.91, "TASK": 0.04, "r²SCAN": 0.13}, "against 4H-SiC": {"in the gap": ["HSE06", "HISS", "TASK", "r²SCAN"]}, "in_HSE06": {"both_charges_can_be_the_lowest": true, "mass_weighted_distortion_angstrom_root_u": 4.0, "note": "The two charges differ in their bonds, so the distortion and any relaxation energy include that rebonding, which may have a barrier.", "from the edges of 4H-SiC, eV": {"over_valence": 0.49, "under_conduction": 2.65}, "from the edges of amorphous SiO₂, eV": {"over_valence": 2.82, "under_conduction": 4.66}, "at the fixed atoms of charge +1": {"vertical_level_eV": 2.09, "relaxation_energy_eV": 1.6}, "eV in a cell of twice the area": 0.47}}, {"charges": "0/−1", "eV": {"HSE06": 3.27, "HISS": 3.75, "TASK": 3.12, "r²SCAN": 2.78}, "against 4H-SiC": {"over the conduction edge": ["HSE06", "HISS", "TASK", "r²SCAN"]}, "in_HSE06": {"both_charges_can_be_the_lowest": false, "mass_weighted_distortion_angstrom_root_u": 1.0, "from the edges of 4H-SiC, eV": {"over_valence": 3.27, "under_conduction": -0.13}, "from the edges of amorphous SiO₂, eV": {"over_valence": 5.59, "under_conduction": 1.88}, "at the fixed atoms of charge −1": {"vertical_level_eV": 2.82, "relaxation_energy_eV": 0.44}, "eV in a cell of twice the area": 3.19}}, {"charges": "0/−2", "eV": {"HSE06": 2.59, "HISS": 2.96, "TASK": 2.23, "r²SCAN": 2.14}, "against 4H-SiC": {"in the gap": ["HSE06", "HISS", "TASK", "r²SCAN"]}, "in_HSE06": {"both_charges_can_be_the_lowest": true, "mass_weighted_distortion_angstrom_root_u": 13.2, "note": "The two charges differ in their bonds, so the distortion and any relaxation energy include that rebonding, which may have a barrier.", "from the edges of 4H-SiC, eV": {"over_valence": 2.59, "under_conduction": 0.55}, "from the edges of amorphous SiO₂, eV": {"over_valence": 4.91, "under_conduction": 2.56}, "eV in a cell of twice the area": 2.59}}, {"charges": "−1/−2", "eV": {"HSE06": 1.91, "HISS": 2.18, "TASK": 1.34, "r²SCAN": 1.49}, "against 4H-SiC": {"in the gap": ["HSE06", "HISS", "TASK", "r²SCAN"]}, "in_HSE06": {"both_charges_can_be_the_lowest": false, "mass_weighted_distortion_angstrom_root_u": 13.3, "note": "The two charges differ in their bonds, so the distortion and any relaxation energy include that rebonding, which may have a barrier.", "from the edges of 4H-SiC, eV": {"over_valence": 1.91, "under_conduction": 1.23}, "from the edges of amorphous SiO₂, eV": {"over_valence": 4.23, "under_conduction": 3.24}, "eV in a cell of twice the area": 1.99}}], "U = E(q+1) + E(q−1) − 2E(q), in eV, by q": {"+1": {"HSE06": 0.79, "HISS": 1.19, "TASK": 0.55, "r²SCAN": 0.64}, "0": {"HSE06": 2.78, "HISS": 2.83, "TASK": 3.09, "r²SCAN": 2.65}, "−1": {"HSE06": -1.36, "HISS": -1.57, "TASK": -1.79, "r²SCAN": -1.29}}, "charge_states": [{"charge": "+2", "formation_energy_eV": {"HSE06": 0.94, "HISS": 0.37, "r²SCAN": 1.39}, "in_HSE06": {"net_spin_moment_mu_B": 0, "atoms": [{"atom": "O284", "bonds_angstrom": {"C70": 1.323, "Si55": 1.809, "Si84": 1.854}, "bond_angles_degrees": [108.1, 111.6, 140.3], "iao_charge": -0.49}, {"atom": "Si55", "bonds_angstrom": {"O284": 1.809, "C39": 1.822, "C37": 1.833, "C40": 1.834}, "bond_angles_degrees": [89.6, 106.6, 108.3, 112.9, 117.3, 118.3], "iao_charge": 1.2, "iao_charge_in_the_clean_stack": 1.05}, {"atom": "C70", "bonds_angstrom": {"O284": 1.323, "Si82": 1.852, "Si85": 1.855}, "bond_angles_degrees": [112.6, 113.0, 134.3], "iao_charge": -0.13, "iao_charge_in_the_clean_stack": -1.07}, {"atom": "Si84", "bonds_angstrom": {"C75": 1.814, "C61": 1.815, "C99": 1.849, "O284": 1.854}, "bond_angles_degrees": [94.6, 94.8, 113.6, 114.6, 115.5, 119.3], "iao_charge": 1.2, "iao_charge_in_the_clean_stack": 1.07}], "new_bonds_angstrom": {"Si55–O284": 1.81, "C70–O284": 1.32, "Si84–O284": 1.85}, "broken_bonds_angstrom": {"Si55–C70": 2.61, "C70–Si84": 2.59}, "largest_move_of_a_host_atom_angstrom": {"within 5 Å": 0.58, "beyond": 0.09}, "localised_orbitals": [{"eV": 0.16, "spin": "both", "filling": 0.0, "share_on_the_near_atoms": 0.72, "largest_shares": {"C70": 0.51, "O284": 0.08}}], "included_correction_for_periodic_images_eV": 0.29, "near_atoms_angstrom": {"O284": [0.05, 0.0, 0.37], "Si55": [-0.29, 0.34, -1.38], "C70": [-0.71, 0.74, 1.16], "Si84": [1.13, -1.06, 1.43], "C39": [0.98, -0.88, -1.84], "C37": [-2.04, -0.1, -1.71], "C40": [0.06, 2.11, -1.65], "C75": [0.52, -2.62, 0.77], "Si82": [-2.31, -0.09, 1.59], "C61": [2.69, -0.37, 0.79], "Si85": [0.04, 2.39, 1.56], "Si60": [0.52, -2.6, -1.16], "Si46": [2.67, -0.37, -1.12], "C64": [-2.49, -1.78, 0.84], "C73": [1.74, 2.61, 0.85], "Si49": [-2.48, -1.82, -1.08], "Si58": [1.78, 2.6, -1.04], "C99": [0.87, -0.8, 3.25]}}, "change of HSE06's formation energy in a cell of twice the area, eV": 0.04, "higher_forms_without_the_electronic_search": {"r²SCAN": [{"eV_higher": 0.2, "net_spin_moment_mu_B": 0, "new_bonds_angstrom": {"C70–O284": 1.34, "Si82–O284": 1.82, "Si85–O284": 1.81}, "broken_bonds_angstrom": {"C70–Si82": 2.58, "C70–Si85": 2.61}}]}}, {"charge": "+1", "formation_energy_eV": {"HSE06": 0.64, "HISS": 0.09, "r²SCAN": 0.89}, "in_HSE06": {"net_spin_moment_mu_B": 1, "atoms": [{"atom": "O284", "bonds_angstrom": {"C70": 1.378, "Si55": 1.731, "Si84": 1.768}, "bond_angles_degrees": [107.4, 107.9, 144.7], "iao_charge": -0.55}, {"atom": "C70", "bonds_angstrom": {"O284": 1.378, "Si82": 1.816, "Si85": 1.817}, "bond_angles_degrees": [113.4, 114.1, 132.4], "iao_charge": -0.44, "iao_charge_in_the_clean_stack": -1.07}, {"atom": "Si55", "bonds_angstrom": {"O284": 1.731, "C39": 1.832, "C37": 1.845, "C40": 1.847}, "bond_angles_degrees": [89.6, 109.0, 110.6, 111.3, 116.5, 117.4], "iao_charge": 1.23, "iao_charge_in_the_clean_stack": 1.05}, {"atom": "Si84", "bonds_angstrom": {"O284": 1.768, "C75": 1.823, "C61": 1.823, "C99": 1.864}, "bond_angles_degrees": [95.5, 95.5, 113.2, 114.0, 117.4, 118.6], "iao_charge": 1.23, "iao_charge_in_the_clean_stack": 1.07}], "new_bonds_angstrom": {"Si55–O284": 1.73, "C70–O284": 1.38, "Si84–O284": 1.77}, "broken_bonds_angstrom": {"Si55–C70": 2.52, "C70–Si84": 2.55}, "largest_move_of_a_host_atom_angstrom": {"within 5 Å": 0.56, "beyond": 0.11}, "hirshfeld_spins": {"C70": 0.54, "O284": 0.09}, "hyperfine_couplings_MHz": [{"atom": "C70", "isotope": "C-13", "isotropic": 80.2, "principal_values": [6.1, 10.0, 224.3]}, {"atom": "Si82", "isotope": "Si-29", "isotropic": 33.9, "principal_values": [32.0, 33.3, 36.3]}, {"atom": "Si85", "isotope": "Si-29", "isotropic": 33.6, "principal_values": [31.8, 33.0, 36.0]}, {"atom": "Si55", "isotope": "Si-29", "isotropic": -29.5, "principal_values": [-32.8, -28.1, -27.5]}], "localised_orbitals": [{"eV": 2.06, "spin": "down", "filling": 0.0, "share_on_the_near_atoms": 0.73, "largest_shares": {"C70": 0.49}}], "included_correction_for_periodic_images_eV": 0.07, "near_atoms_angstrom": {"O284": [0.1, -0.04, 0.33], "Si55": [-0.28, 0.32, -1.32], "C70": [-0.71, 0.74, 1.12], "Si84": [1.1, -1.02, 1.4], "C39": [0.99, -0.9, -1.86], "C37": [-2.03, -0.11, -1.7], "C40": [0.07, 2.1, -1.64], "Si82": [-2.28, -0.05, 1.57], "C75": [0.52, -2.63, 0.77], "Si85": [0.02, 2.35, 1.56], "C61": [2.69, -0.37, 0.79], "Si60": [0.52, -2.6, -1.16], "Si46": [2.67, -0.38, -1.12], "C64": [-2.49, -1.77, 0.84], "C73": [1.74, 2.61, 0.86], "Si49": [-2.47, -1.82, -1.07], "Si58": [1.78, 2.59, -1.03], "C99": [0.87, -0.8, 3.24]}}, "change of HSE06's formation energy in a cell of twice the area, eV": 0.02, "higher_forms_without_the_electronic_search": {"r²SCAN": [{"eV_higher": 0.03, "net_spin_moment_mu_B": 1, "new_bonds_angstrom": {"C70–O284": 1.4, "Si82–O284": 1.76, "Si85–O284": 1.75}, "broken_bonds_angstrom": {"C70–Si82": 2.54, "C70–Si85": 2.58}}, {"eV_higher": 0.2, "net_spin_moment_mu_B": 1, "new_bonds_angstrom": {"C70–O284": 1.4, "Si82–O284": 1.75, "Si84–O284": 1.75}, "broken_bonds_angstrom": {"C70–Si82": 2.55, "C70–Si84": 2.54}}]}}, {"charge": "0", "formation_energy_eV": {"HSE06": 1.13, "HISS": 1.01, "r²SCAN": 1.02}, "in_HSE06": {"net_spin_moment_mu_B": 0, "atoms": [{"atom": "O284", "bonds_angstrom": {"C70": 1.402, "Si55": 1.592, "Si84": 1.999}, "bond_angles_degrees": [64.1, 136.1, 159.6], "iao_charge": -0.66}, {"atom": "Si55", "bonds_angstrom": {"O284": 1.592, "C37": 1.842, "C40": 1.844, "C39": 1.86}, "bond_angles_degrees": [85.7, 107.7, 107.7, 115.0, 117.3, 118.0], "iao_charge": 1.25, "iao_charge_in_the_clean_stack": 1.05}, {"atom": "C70", "bonds_angstrom": {"O284": 1.402, "Si82": 1.845, "Si85": 1.848, "Si84": 1.876}, "bond_angles_degrees": [73.6, 109.5, 111.8, 116.5, 117.5, 118.6], "iao_charge": -0.66, "iao_charge_in_the_clean_stack": -1.07}], "new_bonds_angstrom": {"Si55–O284": 1.59, "C70–O284": 1.4, "Si84–O284": 2.0}, "broken_bonds_angstrom": {"Si55–C70": 2.78}, "largest_move_of_a_host_atom_angstrom": {"within 5 Å": 0.45, "beyond": 0.14}, "included_correction_for_periodic_images_eV": 0.0, "near_atoms_angstrom": {"O284": [0.0, 0.0, 0.0], "C70": [-0.41, 0.44, 1.27], "Si55": [-0.34, 0.38, -1.51], "Si84": [0.92, -0.85, 1.56], "C39": [0.96, -0.87, -1.97], "Si82": [-2.15, -0.08, 1.57], "Si85": [0.05, 2.21, 1.55], "C75": [0.49, -2.54, 0.8], "C61": [2.59, -0.35, 0.82], "C37": [-2.1, -0.09, -1.81], "C40": [0.05, 2.16, -1.75], "Si60": [0.5, -2.53, -1.14], "Si46": [2.59, -0.36, -1.1], "C64": [-2.5, -1.78, 0.82], "C73": [1.74, 2.62, 0.84], "Si49": [-2.49, -1.79, -1.09], "Si58": [1.75, 2.6, -1.05]}}, "change of HSE06's formation energy in a cell of twice the area, eV": 0.0, "higher_forms_without_the_electronic_search": {"r²SCAN": [{"eV_higher": 0.07, "net_spin_moment_mu_B": 0, "new_bonds_angstrom": {"Si55–O284": 1.59, "C70–O284": 1.41, "Si82–O284": 2.04}, "broken_bonds_angstrom": {"Si55–C70": 2.8}}, {"eV_higher": 0.17, "net_spin_moment_mu_B": 0, "new_bonds_angstrom": {"Si55–O284": 1.59, "C70–O284": 1.41, "Si85–O284": 2.04}, "broken_bonds_angstrom": {"Si55–C70": 2.81}}, {"eV_higher": 0.21, "net_spin_moment_mu_B": 0, "new_bonds_angstrom": {"C38–O284": 1.41, "Si50–O284": 1.59}, "broken_bonds_angstrom": {"C38–Si50": 2.82}}, {"eV_higher": 0.25, "net_spin_moment_mu_B": 0, "new_bonds_angstrom": {"C70–O284": 1.42, "Si82–O284": 2.02, "Si85–O284": 1.59}, "broken_bonds_angstrom": {"C70–Si85": 2.79}}, {"eV_higher": 0.28, "net_spin_moment_mu_B": 0, "new_bonds_angstrom": {"C37–O284": 1.41, "Si55–O284": 1.58}, "broken_bonds_angstrom": {"C37–Si55": 2.8}}, {"eV_higher": 0.38, "net_spin_moment_mu_B": 0, "new_bonds_angstrom": {"C71–O284": 1.41, "Si85–O284": 1.59}, "broken_bonds_angstrom": {"C71–Si85": 2.78}}]}}, {"charge": "−1", "formation_energy_eV": {"HSE06": 4.4, "HISS": 4.75, "r²SCAN": 3.8}, "in_HSE06": {"net_spin_moment_mu_B": 1, "atoms": [{"atom": "O284", "bonds_angstrom": {"C70": 1.407, "Si55": 1.637, "Si84": 1.969}, "bond_angles_degrees": [64.9, 135.4, 159.6], "iao_charge": -0.67}, {"atom": "Si55", "bonds_angstrom": {"O284": 1.637, "C37": 1.853, "C40": 1.858, "C39": 1.868}, "bond_angles_degrees": [83.0, 103.9, 104.4, 115.5, 119.7, 120.4], "iao_charge": 1.09, "iao_charge_in_the_clean_stack": 1.05}, {"atom": "C70", "bonds_angstrom": {"O284": 1.407, "Si82": 1.841, "Si85": 1.843, "Si84": 1.872}, "bond_angles_degrees": [72.2, 110.7, 112.4, 116.1, 117.2, 118.7], "iao_charge": -0.67, "iao_charge_in_the_clean_stack": -1.07}], "new_bonds_angstrom": {"Si55–O284": 1.64, "C70–O284": 1.41, "Si84–O284": 1.97}, "broken_bonds_angstrom": {"Si55–C70": 2.82}, "largest_move_of_a_host_atom_angstrom": {"within 5 Å": 0.53, "beyond": 0.14}, "hirshfeld_spins": {"Si55": 0.16, "Si25": 0.08, "Si22": 0.07, "Si24": 0.06}, "hyperfine_couplings_MHz": [{"atom": "Si55", "isotope": "Si-29", "isotropic": -58.8, "principal_values": [-96.4, -40.2, -39.9]}, {"atom": "Si24", "isotope": "Si-29", "isotropic": -61.1, "principal_values": [-65.3, -59.1, -59.0]}, {"atom": "C39", "isotope": "C-13", "isotropic": 46.8, "principal_values": [44.1, 44.3, 51.9]}, {"atom": "O284", "isotope": "O-17", "isotropic": -43.9, "principal_values": [-45.3, -43.3, -43.2]}], "localised_orbitals": [{"eV": 3.04, "spin": "up", "filling": 1.0, "share_on_the_near_atoms": 0.39, "largest_shares": {"Si55": 0.16, "Si25": 0.07, "Si22": 0.06, "Si24": 0.05}}], "included_correction_for_periodic_images_eV": 0.06, "near_atoms_angstrom": {"O284": [0.02, 0.0, -0.03], "C70": [-0.41, 0.45, 1.23], "Si55": [-0.33, 0.36, -1.58], "Si84": [0.91, -0.84, 1.52], "C39": [0.99, -0.9, -1.94], "Si82": [-2.15, -0.08, 1.55], "Si85": [0.04, 2.21, 1.54], "C75": [0.49, -2.54, 0.8], "C61": [2.6, -0.35, 0.82], "C37": [-2.12, -0.09, -1.78], "C40": [0.05, 2.18, -1.71], "Si60": [0.51, -2.54, -1.14], "Si46": [2.6, -0.37, -1.1], "C64": [-2.5, -1.78, 0.83], "Si49": [-2.5, -1.78, -1.09], "C73": [1.75, 2.62, 0.85], "Si58": [1.74, 2.6, -1.04]}}, "change of HSE06's formation energy in a cell of twice the area, eV": -0.07, "higher_forms_without_the_electronic_search": {"r²SCAN": [{"eV_higher": 0.09, "net_spin_moment_mu_B": 1, "new_bonds_angstrom": {"Si55–O284": 1.64, "C70–O284": 1.42, "Si82–O284": 2.01}, "broken_bonds_angstrom": {"Si55–C70": 2.84}}, {"eV_higher": 0.18, "net_spin_moment_mu_B": 1, "new_bonds_angstrom": {"Si55–O284": 1.64, "C70–O284": 1.42, "Si85–O284": 2.0}, "broken_bonds_angstrom": {"Si55–C70": 2.86}}, {"eV_higher": 0.49, "net_spin_moment_mu_B": 1, "new_bonds_angstrom": {"C37–O284": 1.41, "Si55–O284": 1.62}, "broken_bonds_angstrom": {"C37–Si55": 2.83}}, {"eV_higher": 0.79, "net_spin_moment_mu_B": 1, "new_bonds_angstrom": {"Si82–O284": 1.87, "Si83–O284": 1.88, "Si85–O284": 1.79, "Si114–O284": 1.78}}]}}, {"charge": "−2", "formation_energy_eV": {"HSE06": 6.3, "HISS": 6.93, "r²SCAN": 5.29}, "in_HSE06": {"net_spin_moment_mu_B": 0, "atoms": [{"atom": "O284", "bonds_angstrom": {"Si114": 1.769, "Si82": 1.78, "Si83": 1.788, "Si85": 1.794}, "bond_angles_degrees": [108.2, 108.9, 109.5, 109.6, 109.8, 110.7], "iao_charge": -0.9}], "new_bonds_angstrom": {"Si82–O284": 1.78, "Si83–O284": 1.79, "Si85–O284": 1.79, "Si114–O284": 1.77}, "largest_move_of_a_host_atom_angstrom": {"within 5 Å": 0.15, "beyond": 0.07}, "included_correction_for_periodic_images_eV": 0.3, "near_atoms_angstrom": {"C70": [-0.29, 0.33, 0.74], "Si55": [-0.35, 0.39, -1.09], "Si84": [0.93, -0.85, 1.42], "C39": [0.92, -0.83, -1.78], "Si82": [-2.05, 0.01, 1.49], "Si85": [-0.04, 2.11, 1.49], "C37": [-2.07, -0.09, -1.73], "C40": [0.05, 2.14, -1.67], "C75": [0.5, -2.57, 0.79], "C61": [2.64, -0.35, 0.82], "Si60": [0.49, -2.55, -1.11], "Si46": [2.62, -0.35, -1.07], "O284": [-1.65, 1.63, 2.11], "C64": [-2.49, -1.79, 0.83], "Si49": [-2.5, -1.79, -1.05], "C73": [1.75, 2.62, 0.86], "Si58": [1.76, 2.61, -1.01], "Si83": [-2.86, 2.81, 1.5], "Si114": [-1.64, 1.65, 3.88]}}, "change of HSE06's formation energy in a cell of twice the area, eV": 0.01, "higher_forms_without_the_electronic_search": {"r²SCAN": [{"eV_higher": 0.31, "net_spin_moment_mu_B": 0, "new_bonds_angstrom": {"Si50–O284": 1.71, "Si55–O284": 1.72, "Si56–O284": 1.73}}, {"eV_higher": 1.74, "net_spin_moment_mu_B": 0, "new_bonds_angstrom": {"Si55–O284": 1.69, "C70–O284": 1.43, "Si84–O284": 1.93}, "broken_bonds_angstrom": {"Si55–C70": 2.88}}]}}], "to_add_to_HSE06's_formation_energies_eV": {"with O from amorphous SiO₂ that is in equilibrium with the element Si": 4.29}, "agreement_of_the_functionals": {"formation_energies_of_one_sign": "5 of 5"}, "run_times": ["r²SCAN relaxation in our DFT code (283 atoms): 42 s on 16 vCPUs (AMD EPYC).", "search of the defect's forms with the learned potential PET-MAD, 2 runs (284 atoms): 454 to 724 s each on 16 vCPUs (AMD EPYC, Intel Xeon).", "r²SCAN single point with a search for lower states in our DFT code (283 atoms): 96 s on 16 vCPUs (AMD EPYC).", "r²SCAN rough single points on the proposed forms in our DFT code, 8 runs (284 atoms): 101 to 155 s each on 16 vCPUs (AMD EPYC 9755, Intel Xeon 6975P-C).", "r²SCAN relaxation in our DFT code, 29 runs (283 to 284 atoms): 10 to 32 s each on one H100.", "relaxations with a learned potential, and not DFT, 10 runs (284 atoms): 5 to 19 s each on one shared H100.", "r²SCAN single point with a search for lower states in our DFT code, 5 runs (284 atoms): 11 to 32 s each on one H100.", "HSE06 relaxation in our DFT code (283 atoms): 272 s on 16 vCPUs (AMD EPYC).", "HSE06 single point with a search for lower states in our DFT code, 9 runs (283 to 284 atoms): 31 to 40 s each on one H100.", "HSE06 relaxation in our DFT code, 10 runs (284 to 567 atoms): 14 to 61 s each on one H100.", "HISS single point with a search for lower states in our DFT code, 5 runs (284 atoms): 46 to 80 s each on one H100.", "HISS single point with a search for lower states in our DFT code (283 atoms): 56 s on one H200.", "TASK single point with a search for lower states in our DFT code, 5 runs (284 atoms): 13 to 22 s each on one H100.", "TASK single point with a search for lower states in our DFT code (283 atoms): 86 s on 16 vCPUs (AMD EPYC).", "HSE06 relaxation in our DFT code (566 atoms): 36 s on one H200."]}